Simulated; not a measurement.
{"material": "amorphous SiO₂/largely crystalline HfO₂ with an oxide layer of 75% Ca and 25% Na", "family": "dipole layers between amorphous silica and largely crystalline hafnia", "design": {"dopant": "Ca", "codopant": "Na", "share": 25}, "added_cations_1e14_per_cm2": {"Ca": 5.44, "Na": 1.81}, "method": "Learned potentials made this structure. NEP89 quenched the two films, and PET-MAD relaxed them, and then, with every mass set to 25 u, melted the middle of the stack at 5000 K, held it at 3200 K for 4.5 ps, cooled it to 1400 K in 9 ps and then to 100 K, and relaxed it. r²SCAN at 500 eV (PAW, Γ point, dipole correction) then relaxed it for up to 12 steps, towards 0.12 eV/Å. Atoms tagged 0 stayed where the potentials put them, and those tagged 2 moved as one body. The undoped stacks' and crystalline oxides' values were calculated beforehand in the DFT code, with the same PAW files. A threshold shift is the vacuum step of a blank, which is the same stack with a layer of HfO₂, less this stack's.", "check_against_measurements": "This method missed its check: for six elements, differences between mean shifts were 0.32 V off, where 0.25 was allowed and predicting no change gives 0.44. That supports a large change's direction, and not its size. The other quantities are unchecked. No measured shift was compared for Ca. No measured shift was compared for Na.", "limits": "There is no silicon channel, gate metal or fixed charge, and the layer was put at the interface by hand. The potentials have no explicit long-range electrostatics. PET-MAD's energies favour large dipoles more than r²SCAN's do, so it probably exaggerates differences between layers. The slab's free faces can set its gap. The melt's height is fixed by an assumed volume for each oxide, which the added thickness mostly repeats.", "note": "This is one small glass. Its step scatters from glass to glass by 0.6 to 1.2 V, depending on the layer, so only the mean of many is a prediction. A state's shares are as the DFT code divides it among the atoms, and another division would give other shares.", "zero_of_the_shifts": "The blank only adds HfO₂ to HfO₂, which should shift nothing, yet its vacuum step lies 0.26 ± 0.05 V from that of the stack with no layer, for an unknown cause. So the zero of these shifts is unsure by about that much, and those from the blank were mostly more negative than the measured ones.", "threshold_shift_of_all_cells_V": {"mean": -1.138, "standard_error": 0.086, "cells": 128, "mean_from_the_stack_with_no_layer": -0.874}, "r2SCAN": {"vacuum_step_hafnia_less_silica_eV": -1.024, "slab_gap_eV": 4.323, "highest_filled_state_shares": {"Si": 0.0, "O": 0.94, "Hf": 0.04, "Ca": 0.01, "Na": 0.0}, "lowest_empty_state_shares": {"Si": 0.0, "O": 0.39, "Hf": 0.6, "Ca": 0.0, "Na": 0.0}, "threshold_shift_V": -0.502, "largest_force_left_eV_per_angstrom": 0.215, "dopants": {"Ca": {"effective_coordination_number": 4.9, "oxygen_bond_angstrom": 2.349, "share_of_its_oxygens_on_Si": 0.62, "share_of_its_oxygens_on_Hf": 0.42}, "Na": {"effective_coordination_number": 3.99, "oxygen_bond_angstrom": 2.403, "share_of_its_oxygens_on_Si": 0.71, "share_of_its_oxygens_on_Hf": 0.57}}, "Si_O_Si_bridges": 42, "oxygens_on_one_Si": 12, "O_O_bonds": 0}, "structure_from_the_learned_potentials": {"cell_angstrom": [10.5, 10.5, 29.0], "elements": "Si Si O O Si O Si O Si Si O O O O O O Si O O Si O O Si O O O O O Si O O O O Si O O Si Si O O Si O Si Si O O Si Si O O O O O O Si O O O O O O O Si O O Si O Si Si O O Si O O O Hf Hf O Hf Hf O Hf Hf O O O O O O Hf O O O O O O O O O Hf Hf O O O Hf Hf O O O Hf O O O O Hf O Hf O O Hf Hf O Hf Hf Hf Hf O O O O O Hf O Hf O O O O O Hf O O O Hf O Ca Na O Ca Ca O Ca Na O O Ca Ca O O", "tags": "101011110001111000100001101100000001100111100011101010011100011000010001112212221112122122111221222121121112122221211122121121211122221121211122111111111111111", "positions_angstrom": [[1.005, 3.695, 14.974], [3.743, 7.962, 6.472], [3.924, 8.973, 14.688], [6.683, 7.696, 8.367], [9.464, 6.033, 12.035], [1.288, 7.924, 9.778], [5.461, 9.162, 14.376], [2.703, 5.611, 9.544], [7.82, 4.75, 7.525], [2.595, 2.684, 7.801], [5.491, 1.182, 6.638], [3.216, 0.803, 13.128], [5.102, 5.456, 12.784], [5.749, 0.059, 13.412], [6.491, 9.667, 10.384], [7.615, 5.301, 9.043], [2.109, 6.927, 8.781], [10.08, 1.79, 8.638], [6.142, 6.799, 10.82], [6.416, 6.373, 9.251], [4.412, 10.348, 8.6], [3.906, 3.559, 8.121], [4.159, 0.345, 7.064], [9.697, 9.199, 10.832], [3.726, 7.682, 11.871], [9.396, 4.462, 7.362], [5.052, 2.738, 12.808], [4.606, 0.792, 11.028], [6.806, 7.455, 6.755], [1.114, 6.364, 7.649], [6.284, 1.548, 9.135], [2.072, 2.208, 9.238], [2.573, 7.153, 5.62], [4.028, 4.717, 9.241], [5.128, 5.672, 8.589], [0.446, 3.279, 10.885], [10.12, 7.972, 9.859], [6.64, 1.864, 7.569], [7.368, 5.939, 6.5], [2.829, 4.234, 12.107], [1.225, 4.076, 12.119], [0.555, 5.548, 12.276], [10.485, 10.159, 11.959], [9.496, 8.738, 6.827], [3.752, 9.564, 6.172], [1.523, 3.654, 7.128], [4.676, 1.119, 12.643], [0.629, 1.982, 9.9], [4.748, 4.081, 10.538], [0.493, 5.216, 5.432], [8.491, 4.804, 12.358], [6.892, 3.44, 7.292], [1.005, 3.133, 13.406], [9.544, 8.254, 8.388], [1.056, 6.641, 6.057], [9.548, 6.612, 10.476], [0.771, 0.679, 10.873], [9.34, 0.333, 12.833], [3.296, 7.754, 8.036], [2.926, 1.389, 6.911], [8.011, 1.134, 7.172], [1.119, 9.287, 12.67], [4.43, 4.088, 12.117], [10.473, 7.84, 5.875], [5.292, 7.533, 6.139], [9.605, 1.288, 7.144], [10.063, 10.273, 6.762], [5.551, 0.255, 9.776], [0.107, 3.94, 6.424], [7.954, 8.522, 6.285], [10.096, 2.412, 6.035], [5.123, 7.011, 12.102], [3.086, 2.168, 19.646], [7.838, 7.715, 18.5], [1.763, 3.966, 21.751], [8.482, 0.465, 23.133], [6.775, 1.994, 18.237], [4.481, 7.471, 21.558], [3.236, 0.467, 23.142], [5.897, 2.217, 22.032], [2.9, 9.28, 19.647], [1.507, 9.166, 17.807], [1.73, 2.226, 17.994], [9.733, 3.969, 21.547], [0.464, 2.217, 19.87], [9.732, 0.468, 21.551], [4.532, 2.22, 23.509], [2.852, 7.71, 17.684], [4.482, 0.471, 21.555], [0.649, 5.717, 22.033], [9.844, 3.878, 15.004], [1.673, 5.118, 15.282], [7.856, 2.455, 16.593], [9.731, 7.468, 21.548], [1.762, 7.469, 21.753], [6.451, 9.169, 15.666], [9.78, 2.22, 23.507], [7.34, 9.218, 23.557], [7.339, 5.713, 23.562], [6.498, 9.182, 17.78], [5.897, 9.217, 22.035], [5.767, 5.769, 19.909], [3.001, 3.752, 17.752], [2.089, 2.217, 23.568], [9.643, 7.349, 19.319], [9.574, 0.59, 19.397], [0.128, 3.767, 17.714], [2.09, 9.218, 23.567], [10.488, 9.205, 19.759], [3.234, 7.467, 23.144], [7.011, 0.467, 21.741], [4.482, 3.975, 21.557], [1.762, 0.467, 21.754], [0.213, 0.597, 17.822], [0.649, 2.217, 22.036], [5.616, 2.123, 19.924], [6.661, 5.889, 18.106], [1.298, 9.361, 15.845], [9.781, 9.213, 23.507], [8.486, 7.464, 23.134], [9.791, 3.928, 19.542], [7.338, 2.215, 23.556], [4.092, 0.419, 19.405], [4.035, 7.537, 19.351], [0.648, 9.216, 22.036], [8.819, 4.107, 16.608], [7.012, 3.967, 21.742], [8.95, 7.266, 12.96], [7.917, 0.055, 18.391], [5.398, 7.411, 17.74], [7.008, 7.465, 21.749], [3.234, 3.967, 23.143], [9.78, 5.714, 23.504], [8.485, 3.964, 23.132], [5.545, 9.213, 19.713], [0.276, 5.709, 19.921], [4.531, 5.718, 23.519], [5.438, 0.506, 17.772], [2.088, 5.718, 23.563], [4.223, 3.946, 19.369], [1.484, 2.368, 15.833], [8.551, 5.184, 18.562], [4.533, 9.22, 23.513], [5.894, 5.715, 22.04], [8.419, 2.398, 19.399], [2.78, 0.44, 15.284], [9.976, 0.407, 15.554], [5.871, 3.925, 18.041], [1.943, 7.811, 14.276], [2.824, 9.661, 11.285], [3.224, 5.71, 19.496], [7.728, 9.19, 12.119], [9.122, 2.702, 12.904], [5.991, 7.892, 13.288], [2.79, 0.488, 17.667], [7.369, 5.945, 13.947], [1.834, 5.693, 17.548], [0.217, 7.499, 17.744], [7.45, 5.489, 16.161]]}, "structure_after_r2SCAN": {"cell_angstrom": [10.5, 10.5, 29.0], "elements": "Si Si O O Si O Si O Si Si O O O O O O Si O O Si O O Si O O O O O Si O O O O Si O O Si Si O O Si O Si Si O O Si Si O O O O O O Si O O O O O O O Si O O Si O Si Si O O Si O O O Hf Hf O Hf Hf O Hf Hf O O O O O O Hf O O O O O O O O O Hf Hf O O O Hf Hf O O O Hf O O O O Hf O Hf O O Hf Hf O Hf Hf Hf Hf O O O O O Hf O Hf O O O O O Hf O O O Hf O Ca Na O Ca Ca O Ca Na O O Ca Ca O O", "tags": "101011110001111000100001101100000001100111100011101010011100011000010001112212221112122122111221222121121112122221211122121121211122221121211122111111111111111", "positions_angstrom": [[-0.108, 3.369, 14.716], [3.743, 7.962, 6.472], [3.355, 8.876, 13.971], [6.683, 7.696, 8.367], [9.291, 6.035, 11.974], [1.234, 7.876, 9.798], [4.921, 9.077, 14.095], [2.677, 5.578, 9.498], [7.82, 4.75, 7.525], [2.595, 2.684, 7.801], [5.491, 1.182, 6.638], [2.943, 0.976, 13.115], [4.847, 5.496, 12.707], [5.41, 0.034, 13.376], [6.358, 9.704, 10.413], [7.615, 5.301, 9.043], [2.109, 6.927, 8.781], [10.08, 1.79, 8.638], [6.218, 6.742, 10.831], [6.416, 6.373, 9.251], [4.412, 10.348, 8.6], [3.906, 3.559, 8.121], [4.159, 0.345, 7.064], [9.628, 9.248, 10.778], [3.673, 7.564, 11.277], [9.396, 4.462, 7.362], [4.896, 2.783, 12.848], [4.463, 0.865, 11.034], [6.806, 7.455, 6.755], [1.114, 6.364, 7.649], [6.284, 1.548, 9.135], [2.072, 2.208, 9.238], [2.573, 7.153, 5.62], [4.028, 4.717, 9.241], [5.128, 5.672, 8.589], [0.377, 3.46, 10.666], [10.092, 8.002, 9.856], [6.64, 1.864, 7.569], [7.368, 5.939, 6.5], [2.577, 4.12, 12.265], [0.971, 4.065, 12.073], [0.382, 5.58, 12.254], [10.24, 10.302, 11.913], [9.496, 8.738, 6.827], [3.752, 9.564, 6.172], [1.523, 3.654, 7.128], [4.428, 1.197, 12.657], [0.607, 2.059, 9.871], [4.571, 4.048, 10.59], [0.493, 5.216, 5.432], [8.236, 4.874, 12.167], [6.892, 3.44, 7.292], [0.343, 3.069, 13.163], [9.544, 8.254, 8.388], [1.056, 6.641, 6.057], [9.39, 6.71, 10.488], [0.584, 0.85, 10.947], [8.952, 0.359, 12.675], [3.296, 7.754, 8.036], [2.926, 1.389, 6.911], [8.011, 1.134, 7.172], [0.785, 9.476, 12.806], [4.188, 4.083, 12.154], [10.473, 7.84, 5.875], [5.292, 7.533, 6.139], [9.605, 1.288, 7.144], [10.063, 10.273, 6.762], [5.439, 0.313, 9.809], [0.107, 3.94, 6.424], [7.954, 8.522, 6.285], [10.096, 2.412, 6.035], [4.97, 6.973, 11.888], [1.802, 1.76, 19.291], [6.57, 7.209, 18.204], [0.413, 3.556, 21.379], [7.133, 0.055, 22.761], [5.508, 1.568, 17.878], [3.132, 7.061, 21.186], [1.886, 0.057, 22.771], [4.547, 1.807, 21.661], [1.64, 8.87, 19.249], [0.298, 8.809, 17.468], [0.49, 1.815, 17.646], [8.384, 3.559, 21.175], [-0.822, 1.821, 19.51], [8.383, 0.058, 21.179], [3.182, 1.81, 23.137], [1.578, 7.27, 17.306], [3.132, 0.061, 21.183], [-0.7, 5.307, 21.661], [8.726, 3.307, 14.598], [0.29, 4.861, 15.15], [6.606, 1.987, 16.235], [8.381, 7.058, 21.176], [0.412, 7.059, 21.381], [5.628, 8.873, 15.52], [8.43, 1.81, 23.135], [5.99, 8.808, 23.185], [5.99, 5.303, 23.19], [5.303, 8.749, 17.543], [4.547, 8.807, 21.663], [4.466, 5.334, 19.486], [1.699, 3.4, 17.434], [0.74, 1.808, 23.196], [8.392, 6.998, 18.969], [8.331, 0.194, 19.05], [-1.158, 3.292, 17.34], [0.741, 8.808, 23.196], [9.246, 8.816, 19.443], [1.885, 7.057, 22.773], [5.662, 0.057, 21.369], [3.132, 3.565, 21.185], [0.412, 0.057, 21.383], [-1.019, 0.187, 17.468], [-0.701, 1.807, 21.664], [4.32, 1.724, 19.544], [5.387, 5.423, 17.662], [0.216, 9.05, 15.521], [8.431, 8.804, 23.135], [7.136, 7.054, 22.762], [8.474, 3.495, 19.165], [5.989, 1.805, 23.184], [2.828, 0.024, 19.034], [2.778, 7.104, 18.966], [-0.702, 8.806, 21.664], [7.603, 3.602, 16.186], [5.662, 3.557, 21.371], [8.944, 7.202, 13.074], [6.666, -0.381, 18.144], [4.156, 7.004, 17.355], [5.659, 7.055, 21.377], [1.885, 3.557, 22.772], [8.431, 5.305, 23.132], [7.135, 3.555, 22.76], [4.264, 8.791, 19.404], [-1.059, 5.31, 19.511], [3.182, 5.308, 23.147], [4.201, 0.062, 17.429], [0.739, 5.308, 23.192], [2.946, 3.552, 18.997], [0.363, 1.993, 15.491], [7.211, 4.615, 18.118], [3.184, 8.81, 23.142], [4.545, 5.305, 21.668], [7.13, 1.957, 19.062], [1.806, 0.068, 14.835], [9.04, 0.312, 15.14], [4.567, 3.485, 17.618], [0.487, 7.343, 14.2], [2.722, 9.51, 11.724], [1.927, 5.316, 19.189], [7.561, 9.098, 12.021], [8.467, 2.662, 12.365], [5.706, 7.904, 13.084], [1.581, 0.11, 17.301], [7.038, 5.894, 13.796], [0.463, 5.312, 17.378], [-1.079, 7.198, 17.363], [6.343, 5.084, 15.736]]}, "run_times": ["melt and quench of 2 cells with the learned potential PET-MAD, 64 runs (159 atoms): 2,047 to 5,089 s each on 4 vCPUs (AMD EPYC, Intel Xeon).", "r²SCAN relaxation, 128 runs (159 atoms): 94 to 1,174 s each on 16 vCPUs (AMD EPYC, Intel Xeon).", "HSE06 single point, 4 runs (159 atoms): 416 to 817 s each on 16 vCPUs (AMD EPYC, Intel Xeon)."]}